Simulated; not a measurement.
{"formula": "Sr3IrO6", "space_group": "R-3", "property": "surface energy and band edges", "of": {"face": "(1 1 -2 0)", "terminations": ["SrO (out of SrO2), with SrO2 at 0.58 Å, 2 O at 0.94 Å, 2 Ir at 1.55 Å, 2 O at 2.15 Å, SrO2 at 2.51 Å, SrO2 at 3.12 Å and 2 Sr at 4.01 Å beneath it as cut", "O (out of SrO2), with 2 Sr at 0.85 Å beneath it as cut"]}, "method": {"name": "r²SCAN on a slab, with HSE06 for the band edges that are marked so", "program": "dft", "known_error": "Magnets with a gap are untested, and on ten faces of other crystals ionisation energies were on average 0.8 eV too low in r²SCAN and 0.4 eV off in HSE06, and up to 1.7 and 1.1 too low."}, "notes": ["The slab was started in the crystal's magnetic order, and no other was tried at the face.", "The band edges are the crystal's own, and leave out the face's states in the gap, which either side may hold.", "The moments are sizes, for each element's outermost atoms, however deep those lie. Each is within a sphere whose radius is about 0.4 of its atom's shortest bond, so a change in that bond at the face changes the value by that alone.", "The cut shares one plane's atoms unevenly between the two sides, and a face that ends in a whole plane can have very different values.", "The cut breaks 13.9 Sr–O (2.47 to 2.57 Å) and 1.5 Ir–O (1.95 Å) bonds per nm², for the two new faces together.", "The slab's two sides differ, so its energy and stress are their means, and any pair of numbers is in the order of the terminations.", "The slab's atoms weren't shaken in DFT, so any distortion that orders the orbitals at the face may have been missed. In our tests with a U on six faces whose ions have a choice of orbitals, shaking lowered two surface energies, by 12 and 23%.", "The slab is bare and stoichiometric. A learned potential (PET-OMat) chose its cut and starting positions, from which r²SCAN relaxed it, with its middle held. A reconstruction may have been missed.", "The remaining notes are on the crystal's structure and ground state.", "With spin–orbit coupling a gap in r²SCAN is usually too narrow, so it needn't be nearer the real one than the gap without.", "The magnetic orders were compared without spin–orbit coupling, which is strong on Ir, and can change which is lowest.", "r²SCAN can choose the wrong magnetic order, or give one to a crystal that really has none."], "caution": "Some of these results are doubtful; see the notes after them.", "structure": {"cell": {"a": 9.841, "c": 11.389}, "sites": [["Sr", "18f", 0.0409, 0.27, 0.2039], ["Ir", "3a", 0, 0, 0], ["Ir", "3b", 0, 0, 0.5], ["O", "18f", 0.0261, 0.1724, 0.9014], ["O", "18f", 0.0255, 0.1768, 0.4059]], "relaxed_in": "r²SCAN", "starting_structure": "a calculated one from the Alexandria database", "slab": {"atoms": 100, "thickness_A": 24.6, "surface_cell": {"a": 6.83, "b": 9.48, "gamma": 93.1}}}, "values": {"mean_surface_energy_J_per_m2": 0.93, "ionisation_energy_eV": [4.25, 3.71], "electron_affinity_eV": [3.31, 2.78], "ionisation_energy_hse06_eV": [5.19, 4.66], "electron_affinity_hse06_eV": [3.04, 2.5], "filled_surface_states_above_valence_top_eV": 0.32, "mean_tensile_surface_stress_averaged_over_directions_N_per_m": 0.5, "outer_atoms_move_out_from_slab_middle_A": [{"O": 0.02, "Sr": -0.07}, {"O": -0.34}], "moment_within_spheres_of_topmost_atoms_μB": [{"Ir": 1.03}, {"Ir": 1.15}], "their_moment_within_spheres_in_the_crystal_μB": [{"Ir": 1.19}, {"Ir": 1.19}]}, "ground_state": {"method": "r²SCAN", "program": "dft", "energy_above_hull_meV_per_atom": 38, "magnetic_order": "ferrimagnetic"}, "notes_on_the_results": {"notes": ["Those differ slightly, which adds to the error of any difference between the runs, and can by itself fail a check.", "The values leave out spin–orbit coupling, which takes the crystal's gap from 0.93 to 0.79 eV, and can move both band edges.", "The remaining notes are on the crystal's structure and ground state.", "The crystal lies 38 meV per atom above another structure of this formula, one built by analogy with a form of Sr₃WO₆, in space group P1.", "Its opposed Ir moments are equal, as in an antiferromagnet, and it counts as ferrimagnetic only because no symmetry relates their sites.", "Without a U, the gap in r²SCAN of a compound with moments on an open d shell can be several times too narrow."]}, "run_times": {"this_property": ["The learned potential PET-OMat, first guess at the structure, which DFT may not use (20 atoms): 10 s on 4 vCPUs (AMD EPYC).", "The learned potential PET-OMat, screening and relaxations of candidate slabs, 4 runs: from 1.7 min (at most 96 atoms, 1 face) to 5.6 min (at most 96 atoms, 12 faces) on 16 vCPUs (AMD EPYC), summing to 17 min.", "r²SCAN relaxation in a fixed cell, 6 runs (spin-polarised, cell with vacuum): from 1.7 min (60 atoms, 12 k-points, 5 steps) to 6.8 min (120 atoms, 8 k-points, 6 steps) on 16 vCPUs (AMD EPYC), summing to 22 min.", "r²SCAN single point, 22 runs (spin-polarised): from 11 s (20 atoms, 5×5×5 k-mesh) to 16 min (100 atoms, 48 k-points, cell with vacuum) on 16 vCPUs (AMD EPYC), summing to 78 min.", "r²SCAN single point with band energies, 4 runs (spin-polarised): from 8 s (20 atoms, 54 k-points, bands at 1 k-point) to 8.1 min (120 atoms, 15 k-points, bands at 17 k-points, cell with vacuum) on 16 vCPUs (AMD EPYC), summing to 19 min.", "r²SCAN single point with band energies (20 atoms, 3×3×3 k-mesh, bands at 1 k-point, spin-polarised): 12 s on 4 vCPUs (AMD EPYC).", "HSE06 single point with band energies (20 atoms, 3×3×3 k-mesh, bands at 3 k-points, spin-polarised): 40 s on 16 vCPUs (AMD EPYC).", "HSE06 single point, 3 runs (6 k-points, spin-polarised, cell with vacuum): from 5.1 min (60 atoms) to 22 min (80 atoms) on 16 vCPUs (AMD EPYC), summing to 35 min.", "r²SCAN relaxation in a fixed cell, with its SCF unconverged (80 atoms, 8 k-points, spin-polarised, cell with vacuum, 5 steps): 39 min on 16 vCPUs (AMD EPYC).", "r²SCAN relaxation in a fixed cell (80 atoms, 8 k-points, spin-polarised, cell with vacuum, 18 steps): 3.7 h on 32 vCPUs (AMD EPYC).", "Together these used 176 vCPU-hours.", "These runs were for 6 cuts of its faces together."]}}